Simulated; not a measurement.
{"formula": "C15H11BrO", "space_group": "P-1", "property": "effective masses", "method": {"name": "r²SCAN+rVV10 without spin–orbit coupling or phonons, as the bare bands' conductivity masses, averaged over each edge's carriers at 300 K", "program": "The DFT code and BoltzTraP2 26.3.1"}, "notes": ["A carrier's mass is the harmonic mean over directions.", "The distance to the next band is the least at one k-point, among the states within 0.1 eV of the edge.", "A density-of-states mass gives the effective density of states at 300 K, and can lie under the conductivity mass where a band isn't parabolic.", "Coordinates of k are in the reciprocal axes of the conventional cell.", "The remaining notes are on the crystal's structure and ground state.", "In a crystal of molecules, the gap in r²SCAN+rVV10 was typically 35 to 45% narrower than by G₀W₀ in our tests."], "structure": {"cell": {"a": 5.8, "b": 7.485, "c": 13.227, "alpha": 80.92, "beta": 89, "gamma": 86.49}, "sites": [["C", "2i", 0.0064, 0.1553, 0.1727], ["C", "2i", 0.014, 0.7859, 0.5509], ["C", "2i", 0.0745, 0.1661, 0.3496], ["C", "2i", 0.0742, 0.8022, 0.7344], ["C", "2i", 0.0968, 0.2779, 0.6168], ["C", "2i", 0.1572, 0.2585, 0.5201], ["C", "2i", 0.1731, 0.3084, 0.7956], ["C", "2i", 0.2282, 0.0799, 0.161], ["C", "2i", 0.245, 0.331, 0.6926], ["C", "2i", 0.2985, 0.0909, 0.339], ["C", "2i", 0.3105, 0.3575, 0.8703], ["C", "2i", 0.3727, 0.0466, 0.2453], ["C", "2i", 0.4061, 0.5442, 0.2587], ["C", "2i", 0.459, 0.4046, 0.6667], ["C", "2i", 0.4798, 0.5668, 0.1569], ["H", "2i", 0.0087, 0.2505, 0.8165], ["H", "2i", 0.0794, 0.7503, 0.3591], ["H", "2i", 0.2469, 0.7428, 0.7254], ["H", "2i", 0.2431, 0.4847, 0.2794], ["H", "2i", 0.2512, 0.34, 0.9493], ["H", "2i", 0.2871, 0.048, 0.0874], ["H", "2i", 0.3331, 0.275, 0.4927], ["H", "2i", 0.3747, 0.5224, 0.0996], ["H", "2i", 0.4147, 0.0652, 0.4036], ["H", "2i", 0.4551, 0.0138, 0.7631], ["H", "2i", 0.4809, 0.5779, 0.412], ["O", "2i", 0.2226, 0.7815, 0.5321], ["Br", "2i", 0.1888, 0.7998, 0.9441]], "relaxed_in": "r²SCAN+rVV10", "starting_structure": "a measured one from the Crystallography Open Database"}, "values": {"electron_mass_mₑ": 5.1, "electron_masses_by_direction_mₑ": {"at 11° from b": 2.2, "at 29° from [101]": 11, "at 18° from [11−1]": 21}, "electron_density_of_states_mass_mₑ": 6.3, "effective_density_of_conduction_states_at_300_K_per_cm3": 3.9e+20, "conduction_bottom_at": "near k = (0.3, 0.41, −0.31)", "distance_to_the_next_conduction_band_eV": 0.4, "hole_mass_mₑ": 7.3, "hole_masses_by_direction_mₑ": {"at 8° from b": 3.1, "at 19° from the normal to the bc plane": 19, "at 19° from the normal to the ab plane": 27}, "hole_density_of_states_mass_mₑ": 6.2, "effective_density_of_valence_states_at_300_K_per_cm3": 3.9e+20, "valence_top_at": "zone-boundary point k = (0.5, 0.5, 0.5)", "distance_to_the_next_valence_band_eV": 0.11}, "ground_state": {"method": "r²SCAN+rVV10", "program": "dft", "energy_above_hull_meV_per_atom": 209, "magnetic_order": "none"}, "notes_on_the_results": {"notes": ["The conduction band comes within 0.02 eV of its bottom at the zone-boundary point k = (0.5, 0.5, 0.5) too."], "on_the_method": {"known_error": "We have no test on crystals of molecules or on bands as narrow as its electrons' and holes', whose masses depend strongly on the functional, and whose real carriers often hop as small polarons."}}, "run_times": {"this_property": ["r²SCAN+rVV10 single point with band energies, 5 runs (56 atoms, 18 k-points): from 8 s (bands at 1 k-point) to 1.8 min (bands at 281 k-points) on 16 vCPUs, summing to 4.5 min.", "BoltzTraP2, band interpolation and Boltzmann transport (56 atoms, 7 bands, 304 irreducible k-points): 3 s on 4 vCPUs (AMD EPYC).", "Together these used 72 vCPU-minutes."]}}